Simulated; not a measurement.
{"formula": "CaNi2P4", "space_group": "Fddd", "property": "orbital make-up of the electronic states", "method": {"name": "r²SCAN, with Löwdin's projections of the states", "program": "our DFT code", "known_error": "In our tests on 61 crystals, our DFT code and VASP agreed within 0.05 eV on a centre and 1 point on a share nine times in ten, but another choice of orbitals often changes a share by 10 to 60% of itself, and typically moves a centre by 0.1 eV, or by 0.3 for an early metal's d and 0.7 for a metal's p."}, "notes": ["Our DFT code projects the states on free atoms' orbitals, made orthogonal by Löwdin's method, and our own script averages over energy, so counts and shares are approximate.", "A shell's centre is the mean energy of the middle 80% of its filled states, over all its element's atoms, and its marks are the means around their 10% and 90% points. Its count includes its share of the bonds, so a formally empty shell has one too.", "Energies are from the Fermi level, and states are counted down to −12 eV, or −17 for P 3p. A shell may have gaps between its marks, so its centre is a mean and needn't be a level. Weight in a distant band can pull a mark far out, and the centre too.", "Densities of states are of both spins, and are converged to about 5%, except beside narrow peaks and in dips. Those at the Fermi level are averaged over about 0.1 eV, so beside a steep edge they take in its tail.", "The rest of the states lies in shells that aren't named, such as most elements' outer s, or in no orbital, as between the atoms. Most metals' empty p shells aren't projected on, so their neighbours' counts and shares take in part of that weight.", "The empty d shell of Ca is projected on for the shares, and not for the counts.", "The d shell of Ca is wide enough to take in part of the neighbours' states, so its weight at the Fermi level can be too high."], "structure": {"origin_choice": 2, "cell": {"a": 5.13, "b": 9.254, "c": 19.026}, "sites": [["Ca", "8a", 0.125, 0.125, 0.125], ["Ni", "16g", 0.125, 0.125, 0.5043], ["P", "32h", 0.064, 0.3172, 0.5693]], "relaxed_in": "r²SCAN", "starting_structure": "a calculated one, made by putting other elements into a structure from the Materials Project or the Crystallography Open Database and relaxing it with the learned potential PET-OMat"}, "values": {"filled_shells": {"Ni 3d": {"electrons_per_atom": 8.9, "centre_eV": -2.57, "lower_mark_eV": -4.6, "upper_mark_eV": -0.9}, "P 3p": {"electrons_per_atom": 3.7, "centre_eV": -4.88, "lower_mark_eV": -9.3, "upper_mark_eV": -1.5}}, "states_at_the_fermi_level_per_eV_per_atom": 0.34, "mean_states_per_eV_per_atom_in_ranges_from_the_fermi_level": {"−1.5 to 0 eV": 0.54, "−0.3 to 0 eV": 0.39, "0 to 0.3 eV": 0.34, "0 to 1.5 eV": 0.24}, "shares_at_the_fermi_level_percent": {"Ni 3d": 44, "P 3p": 39, "Ca 3d": 6, "the rest": 11}, "states_at_the_fermi_level_per_eV_per_atom_of_its_element": {"Ca 3d": 0.14, "Ni 3d": 0.52, "P 3p": 0.23}}, "ground_state": {"method": "r²SCAN", "program": "our DFT code", "energy_above_hull_meV_per_atom": 29, "magnetic_order": "none"}, "notes_on_the_results": {"notes": ["Within 1.5 eV of the Fermi level the density of states, per eV and atom and averaged over about 0.1 eV, is highest (0.70) at −0.95 eV. It stays above half of that from −1.48 to −0.08 eV. Within 1.5 eV of the Fermi level it is lowest (0.15) at +1.35 eV."]}, "run_times": {"this_property": ["Our DFT code, r²SCAN single point with density of states, 2 runs (14 atoms, 8×8×8 k-mesh, 15×15×15 k-mesh for the density of states): 51 to 55 s each on 16 vCPUs (AMD EPYC).", "Of these, the runs added for the analysis of the shells (methods run: r²SCAN) used 14 vCPU-minutes.", "Of these, the runs added for the analysis of the Fermi level (methods run: r²SCAN) used 15 vCPU-minutes.", "A calculation may also rest on runs that weren't added for it."]}}